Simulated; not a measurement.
{"formula": "CsBaPS4", "space_group": "Pnma", "property": "orbital make-up of the electronic states", "method": {"name": "r²SCAN+rVV10, with Löwdin's projections of the states", "program": "our DFT code", "known_error": "In our tests on 61 crystals, our DFT code and VASP agreed within 0.05 eV on a centre and 1 point on a share nine times in ten, but another choice of orbitals often changes a share by 10 to 60% of itself, and typically moves a centre by 0.1 eV, or by 0.3 for an early metal's d and 0.7 for a metal's p."}, "notes": ["Our DFT code projects the states on free atoms' orbitals, made orthogonal by Löwdin's method, and our own script averages over energy, so counts and shares are approximate.", "A shell's centre is the mean energy of the middle 80% of its filled states, over all its element's atoms, and its marks are the means around their 10% and 90% points. Its count includes its share of the bonds, so a formally empty shell has one too.", "Energies are from the valence-band top, and states are counted down to −17 eV. A shell may have gaps between its marks, so its centre is a mean and needn't be a level. Weight in a distant band can pull a mark far out, and the centre too.", "The shares of the highest filled and the lowest empty state are means over any states that are degenerate with them. Those within 0.3 eV can differ, since a flatter band nearby can outweigh that state.", "The empty d shell of Ba is projected on for the shares, and not for the counts.", "The empty d shell of Cs isn't projected on, so the other atoms' shares take in part of that weight.", "The d shell of Ba is wide enough to take in part of the neighbours' states, so its weight in the filled states can be too high.", "These states are calculated without spin–orbit coupling, which would split Ba 5p and Cs 5p.", "The remaining notes are on the crystal's structure and ground state.", "The gap in r²SCAN+rVV10 is typically 20 to 30% too narrow, by our tests."], "caution": "Some of these results are doubtful; see the notes after them.", "values": {"filled_shells": {"Cs 5p": {"electrons_per_atom": 6.0, "centre_eV": -7.62, "lower_mark_eV": -8.0, "upper_mark_eV": -7.1}, "Ba 5p": {"electrons_per_atom": 6.0, "centre_eV": -11.98, "lower_mark_eV": -12.9, "upper_mark_eV": -11.5}, "P 3p": {"electrons_per_atom": 2.8, "centre_eV": null, "lower_mark_eV": null, "upper_mark_eV": -4.4}, "S 3p": {"electrons_per_atom": 4.9, "centre_eV": -2.01, "lower_mark_eV": -5.5, "upper_mark_eV": -0.5}}, "shares_within_0.3_eV_of_the_valence_band_top_percent": {"S 3p": 96, "Ba 5d": 1, "the rest": 2}, "shares_within_0.3_eV_of_the_conduction_band_bottom_percent": {"S 3p": 40, "Ba 5d": 11, "P 3p": 1, "the rest": 48}, "shares_of_the_highest_filled_state_percent": {"S 3p": 98, "Ba 5d": 1, "the rest": 1}, "shares_of_the_lowest_empty_state_percent": {"S 3p": 40, "Ba 5d": 10, "the rest": 50}}, "structure": {"cell": {"a": 11.618, "b": 6.809, "c": 10.032}, "sites": [["Cs", "4c", 0.0692, 0.25, 0.1387], ["Ba", "4c", 0.1515, 0.25, 0.5979], ["P", "4c", 0.3226, 0.25, 0.8834], ["S", "4c", 0.4104, 0.25, 0.0603], ["S", "4c", 0.4296, 0.25, 0.7212], ["S", "8d", 0.2226, 0.0041, 0.8704]], "relaxed_in": "r²SCAN+rVV10", "starting_structure": "a calculated one from the Materials Project"}, "ground_state": {"method": "r²SCAN+rVV10", "program": "our DFT code", "energy_above_hull_meV_per_atom": 0, "magnetic_order": "none"}, "notes_on_the_results": {"notes": ["Part of P 3p lies far down, among the s bands, which pull its lower mark down to −12.9 eV, and can pull its centre too, which comes out at −7.59 eV, so neither is given as a value.", "The highest energy at which Cs 5p holds most of the states is −7.05 eV, and the next band begins 1.95 eV above that. The highest energy at which Ba 5p holds most of the states is −11.40 eV, and the next band begins 3.15 eV above that.", "The rest of the states lies in shells that aren't named, such as most elements' outer s, or in no orbital, as between the atoms. At the conduction-band bottom it is so large that the named shells are a poor description. Most metals' empty p shells aren't projected on, so their neighbours' counts and shares take in part of that weight."]}, "run_times": {"this_property": ["Our DFT code, r²SCAN+rVV10 single point with density of states, 2 runs (28 atoms, 36 k-points, 240-point k-mesh for the density of states): 63 to 67 s each on 16 vCPUs (AMD EPYC).", "Of these, the runs added for the analysis of the shells (methods run: r²SCAN+rVV10) used 17 vCPU-minutes.", "Of these, the runs added for the analysis of the band edges (methods run: r²SCAN+rVV10) used 18 vCPU-minutes.", "A calculation may also rest on runs that weren't added for it."]}}